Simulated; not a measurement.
{"material": "amorphous In₆₆Sn₂₃Al₁₁ oxide", "nominal_atomic_percent": {"Al": 4.21, "In": 25.24, "O": 61.76, "Sn": 8.8}, "how_its_cells_were_made": "The learned potential PET-MAD-S 1.6 cooled 6 melts of about 102 atoms (starting temperature 3400 to 4200 K) at 74 to 93 K/ps, with its pressure corrected to DFT's, to 45% of their starting temperature, and then to 300 K in a few ps. VASP, in r²SCAN+rVV10 without spin, then relaxed each glass's atoms and volume at 0 K. Springs kept the hot anions from pairing. So fast a quench leaves more disorder than a real glass has, and the composition may really crystallise or unmix.", "cell": "Number 2 of 6. One cell's values scatter about the glass's.", "atoms_in_the_cell": {"Al": 4, "In": 26, "O": 63, "Sn": 9}, "structure": {"method": "A learned potential's quench, last relaxed in r²SCAN+rVV10 by our DFT code.", "cubic_cell_side_angstrom": 11.006, "positions_angstrom": {"Al": [[6.32, 9.05, 9.06], [10.32, 8.27, 10.91], [6.28, 4.32, 0.33], [2.8, 1.0, 3.18]], "In": [[1.54, 1.28, 7.84], [1.1, 7.18, 2.02], [5.33, 1.38, 1.88], [7.0, 7.6, 0.57], [10.96, 2.76, 5.18], [4.25, 7.09, 6.42], [10.11, 2.22, 10.59], [8.4, 2.25, 2.38], [6.11, 4.17, 7.56], [9.32, 8.42, 3.6], [4.25, 6.61, 9.74], [2.81, 1.68, 10.78], [10.14, 4.35, 7.74], [0.8, 5.05, 10.51], [3.58, 8.96, 3.18], [9.23, 5.55, 1.79], [0.83, 6.14, 4.89], [4.75, 1.45, 6.04], [2.27, 9.41, 10.81], [7.01, 9.64, 6.19], [1.24, 3.37, 2.12], [3.84, 6.07, 1.95], [8.36, 6.93, 8.59], [3.46, 4.11, 4.65], [9.56, 10.62, 8.43], [0.81, 7.88, 7.83]], "O": [[2.39, 7.03, 3.63], [3.25, 2.29, 1.86], [1.34, 4.12, 4.13], [6.56, 3.11, 1.61], [10.74, 6.49, 0.59], [7.85, 5.81, 3.54], [1.06, 3.51, 7.13], [8.1, 1.1, 10.16], [6.69, 9.57, 10.76], [1.09, 2.92, 0.07], [2.62, 5.64, 6.09], [3.27, 0.23, 6.76], [9.72, 9.91, 10.39], [2.75, 8.34, 7.25], [6.41, 0.49, 5.27], [6.43, 2.04, 7.53], [6.32, 3.57, 9.71], [4.75, 5.27, 0.25], [2.95, 8.05, 1.29], [7.46, 5.54, 0.75], [7.92, 8.96, 8.11], [6.98, 3.47, 5.48], [5.67, 10.75, 8.62], [10.02, 4.16, 9.8], [9.8, 0.83, 1.3], [1.88, 0.07, 1.02], [4.78, 5.28, 3.6], [10.82, 1.19, 8.99], [2.97, 2.63, 8.86], [0.81, 1.01, 5.88], [4.25, 3.47, 6.54], [5.41, 8.71, 7.35], [10.08, 4.94, 5.52], [7.61, 8.29, 4.73], [1.96, 5.24, 1.38], [8.38, 8.78, 1.78], [3.6, 2.04, 4.4], [10.38, 6.45, 8.02], [6.27, 6.12, 5.81], [4.02, 8.68, 9.76], [10.42, 6.66, 3.25], [9.11, 2.11, 4.27], [0.25, 8.07, 5.56], [4.56, 5.56, 7.98], [2.55, 10.95, 9.35], [4.88, 1.27, 10.85], [0.33, 9.91, 7.45], [4.19, 10.91, 2.79], [9.48, 2.62, 6.85], [9.94, 3.6, 1.76], [1.93, 10.24, 3.81], [8.67, 10.95, 6.57], [6.3, 7.25, 9.52], [0.1, 8.98, 1.48], [8.82, 7.47, 10.46], [10.24, 10.25, 3.93], [0.82, 8.24, 9.91], [8.02, 5.15, 7.52], [7.24, 0.52, 2.05], [4.77, 8.22, 4.71], [1.0, 1.54, 3.15], [5.53, 7.53, 2.14], [2.24, 5.7, 9.19]], "Sn": [[2.81, 4.34, 7.77], [7.96, 1.72, 5.93], [6.26, 1.51, 9.47], [6.16, 6.94, 3.95], [8.08, 5.11, 5.41], [3.8, 9.89, 8.1], [8.22, 10.51, 0.62], [0.31, 10.84, 2.26], [0.62, 10.08, 5.43]]}}, "density": {"method": "The volume that VASP's r²SCAN+rVV10 gave after the learned potential's quench.", "known_error": "It was 4% from the measured density (root mean square) in 45 oxide glasses and dense films.", "g_per_cm3": 6.44}, "thermal_conductivity": {"method": "Calculated by the harmonic theory of Allen and Feldman, in r²SCAN+rVV10 without spin, by our plane-wave PAW DFT code. That relaxed the cell's atoms again at its volume, to 0.003 eV/Å, and found its force constants by perturbation theory, at 500 eV and Γ. They were interpolated to 4×4×4 wavevectors, with the long-ranged forces of the Born charges. A mode's diffusivity sums its couplings to the others by the heat flux, and we gave that sum's delta function a Gaussian's standard deviation of 1.1 meV, which is four spacings of the lower half of the modes. The modes have Bose–Einstein statistics, and the structure is frozen at every temperature. Anharmonicity, the long free paths of sound waves, any electrons' heat and a film's interfaces are left out.", "known_error": "It usually reads low, and it failed its check on films. For about 55 bulk oxide glasses at room temperature, it gave a median 0.8 of the measured value, and 0.65 to 1.1 for eight in ten. About a quarter of those were measured as diffusivities, which we multiplied by our own heat capacities. For 19 oxide and nitride films the median was 0.8 too, but that range was 0.5 to 1.6, and it predicted the changes between one laboratory's films no better than assuming none. In–Zn and In–Ga–Zn oxides read 0.45 to 0.75, and no oxide of Hf or Zr could be checked. Other temperatures are nearly unchecked, and the cold values can be much lower still, as Si₃N₄'s was at 100 K.", "at_300_k_w_per_m_k": 0.742, "along_x_y_and_z_at_300_k_w_per_m_k": [0.735, 0.757, 0.734], "by_temperature_w_per_m_k": {"100 K": 0.412, "150 K": 0.54, "200 K": 0.632, "250 K": 0.697, "300 K": 0.742, "400 K": 0.798, "500 K": 0.828, "600 K": 0.846}}, "dielectric_response": {"method": "Perturbation theory in r²SCAN+rVV10 by our DFT code, on a shifted 2×2×2 mesh, with the ions' part from the harmonic modes at Γ. One soft mode can dominate that part in a cell.", "known_error": "These weren't themselves checked against measurements. In 356 oxide cells both constants were a median 2% above those of a method in VASP, whose static constant erred by about 25% against measured oxides. That one was 1.6 to 1.8 times too high for five of nine films with much La or Zr, and only 0.4 to 0.6 of the four highest measured constants, those of Nb₂O₅, SrTa₂O₆, LaLuO₃ and a bismuth borate.", "electronic_dielectric_constant": 4.21, "static_dielectric_constant": 13.4, "mean_born_charges_e": {"Al": 2.9, "In": 3.28, "O": -2.1, "Sn": 3.92}}, "run_times": ["r²SCAN+rVV10 relaxation, perturbation theory with a field and Allen–Feldman sums in our DFT code (102 atoms): 663 s on 16 vCPUs (AMD EPYC)."]}